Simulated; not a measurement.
{"material": "amorphous B₀.₇Y₀.₃O₁.₅ on 4H-SiC", "family": "amorphous insulators on GaN and silicon carbide", "design": {"channel": "4H-SiC", "host": "B", "guest": "Y", "share": 0.3, "nitrogen": 0}, "what": "one periodic stack of amorphous B₀.₇Y₀.₃O₁.₅ and 4H-SiC(0001), with two interfaces", "formula": "Y13B31C120H24O78Si120", "method": "Quenched from the melt with the learned potential PET-MAD, and partly relaxed in r²SCAN with the channel's inner planes held. The barriers use this stack's line-up, HSE06 edges for the channel, and dielectric-dependent PBE0 edges for the vibrating glass. The channel is two mirrored halves, whose backs are capped with hydrogen and face each other across a gap.", "check_against_measurements": {"summary": "Barriers for holes were compared with 18 photoemission values from three groups, mostly of simple oxides on GaN. A change of insulator within one group's values was 0.63 eV off, against 1.03 eV for predicting no change, but among the metal oxides alone it was hardly better than predicting no change. Barriers for electrons failed the same check (1.6 eV off, no better than no change), and oxynitrides, the interface's own dipole and the other properties are unchecked.", "properties": {"barrier for holes": {"bar": "missed, with an error in a change of 0.63 eV, where 0.5 was allowed and predicting no change gives 1.03", "least_change_taken_as_resolved": "0.65 eV"}}, "failed": {"barrier for electrons": "an error in a change of 1.63 eV, against a bar of 0.50 and 1.60 for predicting no change"}}, "known_limit": "Against 12 measured cases on GaN and SiC, ten of this method's conduction edges were within about 0.8 eV, as often high as low. MgO's was about 3 eV too low, and that of an oxide of Al and Ti 1.5 eV too high. So a change in the barrier for electrons between insulators was no better than predicting none.", "caveats": ["By our own rule, a cell is partly crystallised if its cations' strongest Bragg peak is over half a perfect crystal's. Glassy ones have 0.15 to 0.4 of it, and some lie between.", "The hybrid's gaps of these glasses can miss those of real films by about 2 eV either way. Silica's is 9.9 eV against a measured 8.9 (Afanas'ev and Stesmans, 2000), and MgO's barriers on GaN are 2.3 eV for holes and 0.1 for electrons, against a measured 1.2 and 2.8 (Supardan and colleagues, 2019)."], "quench_ps": 13.8, "partly_crystallised": false, "strongest_bragg_peak_of_the_cations": 0.211, "barriers_ev": {"electrons": 3.113, "holes": 1.851}, "r2scan_gap_at_one_k_point_ev": 1.517, "largest_force_left_ev_angstrom": 0.098, "structure_from_learned_potential": {"lattice_angstrom": [[9.228, 5.328, 0.0], [-9.228, 5.328, 0.0], [0.0, 0.0, 45.288]], "sites_fractional": [["Si", 0.9954, 0.4972, 0.6055], ["Si", 0.1618, 0.8287, 0.6062], ["Si", 0.0036, 0.0067, 0.6053], ["Si", 0.1735, 0.3401, 0.6043], ["Si", 0.3356, 0.6701, 0.606], ["Si", 0.3352, 0.1655, 0.604], ["Si", 0.4928, 0.4969, 0.6046], ["Si", 0.6667, 0.85, 0.6077], ["Si", 0.4922, 0.002, 0.6056], ["Si", 0.6679, 0.3354, 0.6042], ["Si", 0.8323, 0.6699, 0.5997], ["Si", 0.8344, 0.1668, 0.604], ["C", 0.1632, 0.664, 0.5923], ["C", 0.3261, 0.9954, 0.5905], ["C", 0.1699, 0.1704, 0.5911], ["C", 0.3349, 0.505, 0.5896], ["C", 0.4998, 0.8392, 0.5915], ["C", 0.5018, 0.335, 0.5909], ["C", 0.6639, 0.6722, 0.5949], ["C", 0.8353, 0.0012, 0.5909], ["C", 0.6646, 0.1667, 0.5914], ["C", 0.8329, 0.5034, 0.5905], ["C", 0.9994, 0.8362, 0.5918], ["C", 0.0015, 0.3348, 0.5915], ["Si", 0.1664, 0.666, 0.5501], ["Si", 0.3319, 0.9984, 0.5493], ["Si", 0.1672, 0.1675, 0.5495], ["Si", 0.3332, 0.5008, 0.549], ["Si", 0.5002, 0.8349, 0.55], ["Si", 0.4999, 0.3331, 0.5493], ["Si", 0.6656, 0.6681, 0.5498], ["Si", 0.8333, 0.0001, 0.5495], ["Si", 0.6656, 0.1658, 0.5496], ["Si", 0.8335, 0.5006, 0.5486], ["Si", 0.0005, 0.8342, 0.5492], ["Si", 0.0007, 0.3338, 0.5496], ["C", 0.1667, 0.5, 0.5357], ["C", 0.3333, 0.8333, 0.5357], ["C", 0.1667, 1.0, 0.5357], ["C", 0.3333, 0.3333, 0.5357], ["C", 0.5, 0.6667, 0.5357], ["C", 0.5, 0.1667, 0.5357], ["C", 0.6667, 0.5, 0.5357], ["C", 0.8333, 0.8333, 0.5357], ["C", 0.6667, 1.0, 0.5357], ["C", 0.8333, 0.3333, 0.5357], ["C", 0.0, 0.6667, 0.5357], ["C", 0.0, 0.1667, 0.5357], ["Si", 0.1667, 0.5, 0.4939], ["Si", 0.3333, 0.8333, 0.4939], ["Si", 0.1667, 1.0, 0.4939], ["Si", 0.3333, 0.3333, 0.4939], ["Si", 0.5, 0.6667, 0.4939], ["Si", 0.5, 0.1667, 0.4939], ["Si", 0.6667, 0.5, 0.4939], ["Si", 0.8333, 0.8333, 0.4939], ["Si", 0.6667, 1.0, 0.4939], ["Si", 0.8333, 0.3333, 0.4939], ["Si", 0.0, 0.6667, 0.4939], ["Si", 0.0, 0.1667, 0.4939], ["C", 0.1667, 0.6667, 0.48], ["C", 0.3333, 0.0, 0.48], ["C", 0.1667, 0.1667, 0.48], ["C", 0.3333, 0.5, 0.48], ["C", 0.5, 0.8333, 0.48], ["C", 0.5, 0.3333, 0.48], ["C", 0.6667, 0.6667, 0.48], ["C", 0.8333, 0.0, 0.48], ["C", 0.6667, 0.1667, 0.48], ["C", 0.8333, 0.5, 0.48], ["C", 0.0, 0.8333, 0.48], ["C", 0.0, 0.3333, 0.48], ["Si", 0.1667, 0.6667, 0.4383], ["Si", 0.3333, 0.0, 0.4383], ["Si", 0.1667, 0.1667, 0.4383], ["Si", 0.3333, 0.5, 0.4383], ["Si", 0.5, 0.8333, 0.4383], ["Si", 0.5, 0.3333, 0.4383], ["Si", 0.6667, 0.6667, 0.4383], ["Si", 0.8333, 0.0, 0.4383], ["Si", 0.6667, 0.1667, 0.4383], ["Si", 0.8333, 0.5, 0.4383], ["Si", 0.0, 0.8333, 0.4383], ["Si", 0.0, 0.3333, 0.4383], ["C", 1.0, 0.5, 0.4245], ["C", 0.1667, 0.8333, 0.4245], ["C", 0.0, 0.0, 0.4245], ["C", 0.1667, 0.3333, 0.4245], ["C", 0.3333, 0.6667, 0.4245], ["C", 0.3333, 0.1667, 0.4245], ["C", 0.5, 0.5, 0.4245], ["C", 0.6667, 0.8333, 0.4245], ["C", 0.5, 1.0, 0.4245], ["C", 0.6667, 0.3333, 0.4245], ["C", 0.8333, 0.6667, 0.4245], ["C", 0.8333, 0.1667, 0.4245], ["Si", 1.0, 0.5, 0.3827], ["Si", 0.1667, 0.8333, 0.3827], ["Si", 0.0, 0.0, 0.3827], ["Si", 0.1667, 0.3333, 0.3827], ["Si", 0.3333, 0.6667, 0.3827], ["Si", 0.3333, 0.1667, 0.3827], ["Si", 0.5, 0.5, 0.3827], ["Si", 0.6667, 0.8333, 0.3827], ["Si", 0.5, 1.0, 0.3827], ["Si", 0.6667, 0.3333, 0.3827], ["Si", 0.8333, 0.6667, 0.3827], ["Si", 0.8333, 0.1667, 0.3827], ["C", 0.1667, 0.6667, 0.3688], ["C", 0.3333, 0.0, 0.3688], ["C", 0.1667, 0.1667, 0.3688], ["C", 0.3333, 0.5, 0.3688], ["C", 0.5, 0.8333, 0.3688], ["C", 0.5, 0.3333, 0.3688], ["C", 0.6667, 0.6667, 0.3688], ["C", 0.8333, 0.0, 0.3688], ["C", 0.6667, 0.1667, 0.3688], ["C", 0.8333, 0.5, 0.3688], ["C", 0.0, 0.8333, 0.3688], ["C", 0.0, 0.3333, 0.3688], ["H", 0.1667, 0.6667, 0.3452], ["H", 0.3333, 0.0, 0.3452], ["H", 0.1667, 0.1667, 0.3452], ["H", 0.3333, 0.5, 0.3452], ["H", 0.5, 0.8333, 0.3452], ["H", 0.5, 0.3333, 0.3452], ["H", 0.6667, 0.6667, 0.3452], ["H", 0.8333, 0.0, 0.3452], ["H", 0.6667, 0.1667, 0.3452], ["H", 0.8333, 0.5, 0.3452], ["H", 0.0, 0.8333, 0.3452], ["H", 0.0, 0.3333, 0.3452], ["Si", 0.9991, 0.4982, 0.0003], ["Si", 0.1649, 0.8374, 0.9978], ["Si", 0.999, 0.0027, 0.9985], ["Si", 0.1699, 0.3352, 0.998], ["Si", 0.3373, 0.6716, 0.0009], ["Si", 0.3325, 0.1689, 0.9977], ["Si", 0.5049, 0.5053, 0.9997], ["Si", 0.6613, 0.8377, 0.0013], ["Si", 0.4991, 0.0038, 0.9991], ["Si", 0.666, 0.3369, 0.0011], ["Si", 0.8293, 0.6702, 0.9999], ["Si", 0.8368, 0.1729, 0.0013], ["C", 0.166, 0.6679, 0.0119], ["C", 0.3323, 0.0024, 0.0128], ["C", 0.1664, 0.1681, 0.013], ["C", 0.3364, 0.5029, 0.0129], ["C", 0.4984, 0.8383, 0.0153], ["C", 0.4995, 0.3364, 0.0134], ["C", 0.666, 0.6718, 0.0142], ["C", 0.8315, 0.003, 0.0131], ["C", 0.6674, 0.17, 0.0136], ["C", 0.8342, 0.5043, 0.0135], ["C", 0.9979, 0.8342, 0.0129], ["C", 0.0035, 0.3358, 0.0142], ["Si", 0.1665, 0.6671, 0.055], ["Si", 0.3328, 0.0004, 0.0548], ["Si", 0.1668, 0.1667, 0.0548], ["Si", 0.3339, 0.5001, 0.0552], ["Si", 0.4996, 0.8343, 0.0562], ["Si", 0.4992, 0.3335, 0.0554], ["Si", 0.6664, 0.6675, 0.0559], ["Si", 0.8332, 0.0007, 0.0554], ["Si", 0.6663, 0.1669, 0.0556], ["Si", 0.8337, 0.5011, 0.0556], ["Si", 0.0, 0.8337, 0.055], ["Si", 0.0011, 0.3336, 0.0558], ["C", 0.1667, 0.5, 0.0694], ["C", 0.3333, 0.8333, 0.0694], ["C", 0.1667, 1.0, 0.0694], ["C", 0.3333, 0.3333, 0.0694], ["C", 0.5, 0.6667, 0.0694], ["C", 0.5, 0.1667, 0.0694], ["C", 0.6667, 0.5, 0.0694], ["C", 0.8333, 0.8333, 0.0694], ["C", 0.6667, 1.0, 0.0694], ["C", 0.8333, 0.3333, 0.0694], ["C", 0.0, 0.6667, 0.0694], ["C", 0.0, 0.1667, 0.0694], ["Si", 0.1667, 0.5, 0.1112], ["Si", 0.3333, 0.8333, 0.1112], ["Si", 0.1667, 1.0, 0.1112], ["Si", 0.3333, 0.3333, 0.1112], ["Si", 0.5, 0.6667, 0.1112], ["Si", 0.5, 0.1667, 0.1112], ["Si", 0.6667, 0.5, 0.1112], ["Si", 0.8333, 0.8333, 0.1112], ["Si", 0.6667, 1.0, 0.1112], ["Si", 0.8333, 0.3333, 0.1112], ["Si", 0.0, 0.6667, 0.1112], ["Si", 0.0, 0.1667, 0.1112], ["C", 0.1667, 0.6667, 0.1251], ["C", 0.3333, 0.0, 0.1251], ["C", 0.1667, 0.1667, 0.1251], ["C", 0.3333, 0.5, 0.1251], ["C", 0.5, 0.8333, 0.1251], ["C", 0.5, 0.3333, 0.1251], ["C", 0.6667, 0.6667, 0.1251], ["C", 0.8333, 0.0, 0.1251], ["C", 0.6667, 0.1667, 0.1251], ["C", 0.8333, 0.5, 0.1251], ["C", 0.0, 0.8333, 0.1251], ["C", 0.0, 0.3333, 0.1251], ["Si", 0.1667, 0.6667, 0.1668], ["Si", 0.3333, 0.0, 0.1668], ["Si", 0.1667, 0.1667, 0.1668], ["Si", 0.3333, 0.5, 0.1668], ["Si", 0.5, 0.8333, 0.1668], ["Si", 0.5, 0.3333, 0.1668], ["Si", 0.6667, 0.6667, 0.1668], ["Si", 0.8333, 0.0, 0.1668], ["Si", 0.6667, 0.1667, 0.1668], ["Si", 0.8333, 0.5, 0.1668], ["Si", 0.0, 0.8333, 0.1668], ["Si", 0.0, 0.3333, 0.1668], ["C", 1.0, 0.5, 0.1806], ["C", 0.1667, 0.8333, 0.1806], ["C", 0.0, 0.0, 0.1806], ["C", 0.1667, 0.3333, 0.1806], ["C", 0.3333, 0.6667, 0.1806], ["C", 0.3333, 0.1667, 0.1806], ["C", 0.5, 0.5, 0.1806], ["C", 0.6667, 0.8333, 0.1806], ["C", 0.5, 1.0, 0.1806], ["C", 0.6667, 0.3333, 0.1806], ["C", 0.8333, 0.6667, 0.1806], ["C", 0.8333, 0.1667, 0.1806], ["Si", 1.0, 0.5, 0.2224], ["Si", 0.1667, 0.8333, 0.2224], ["Si", 0.0, 0.0, 0.2224], ["Si", 0.1667, 0.3333, 0.2224], ["Si", 0.3333, 0.6667, 0.2224], ["Si", 0.3333, 0.1667, 0.2224], ["Si", 0.5, 0.5, 0.2224], ["Si", 0.6667, 0.8333, 0.2224], ["Si", 0.5, 1.0, 0.2224], ["Si", 0.6667, 0.3333, 0.2224], ["Si", 0.8333, 0.6667, 0.2224], ["Si", 0.8333, 0.1667, 0.2224], ["C", 0.1667, 0.6667, 0.2363], ["C", 0.3333, 0.0, 0.2363], ["C", 0.1667, 0.1667, 0.2363], ["C", 0.3333, 0.5, 0.2363], ["C", 0.5, 0.8333, 0.2363], ["C", 0.5, 0.3333, 0.2363], ["C", 0.6667, 0.6667, 0.2363], ["C", 0.8333, 0.0, 0.2363], ["C", 0.6667, 0.1667, 0.2363], ["C", 0.8333, 0.5, 0.2363], ["C", 0.0, 0.8333, 0.2363], ["C", 0.0, 0.3333, 0.2363], ["H", 0.1667, 0.6667, 0.2599], ["H", 0.3333, 0.0, 0.2599], ["H", 0.1667, 0.1667, 0.2599], ["H", 0.3333, 0.5, 0.2599], ["H", 0.5, 0.8333, 0.2599], ["H", 0.5, 0.3333, 0.2599], ["H", 0.6667, 0.6667, 0.2599], ["H", 0.8333, 0.0, 0.2599], ["H", 0.6667, 0.1667, 0.2599], ["H", 0.8333, 0.5, 0.2599], ["H", 0.0, 0.8333, 0.2599], ["H", 0.0, 0.3333, 0.2599], ["O", 0.9129, 0.7122, 0.665], ["O", 0.8456, 0.1992, 0.9639], ["O", 0.4667, 0.4773, 0.6399], ["O", 0.1211, 0.3492, 0.7101], ["Y", 0.5635, 0.7382, 0.885], ["O", 0.109, 0.4024, 0.8944], ["B", 0.3367, 0.4321, 0.6542], ["B", 0.743, 0.2018, 0.6963], ["O", 0.3552, 0.5434, 0.9056], ["O", 0.4943, 0.8283, 0.9233], ["O", 0.1107, 0.7118, 0.6896], ["O", 0.839, 0.1592, 0.6393], ["O", 0.5977, 0.3554, 0.9167], ["O", 0.7633, 0.0089, 0.8149], ["B", 0.4403, 0.5576, 0.8244], ["O", 0.8204, 0.9504, 0.9034], ["B", 0.0862, 0.2051, 0.7097], ["Y", 0.1044, 0.5099, 0.7783], ["O", 0.0088, 0.1168, 0.7317], ["O", 0.0207, 0.0124, 0.6406], ["O", 0.2287, 0.7338, 0.8081], ["O", 0.5763, 0.3724, 0.7436], ["O", 0.4229, 0.4337, 0.8107], ["B", 0.1936, 0.8425, 0.7994], ["Y", 0.8753, 0.0562, 0.8603], ["O", 0.0851, 0.5937, 0.7367], ["O", 0.9838, 0.521, 0.8753], ["B", 0.496, 0.7862, 0.9519], ["B", 0.3545, 0.0026, 0.711], ["Y", 0.0591, 0.9372, 0.7489], ["O", 0.8854, 0.4011, 0.7927], ["O", 0.7438, 0.1982, 0.7258], ["O", 0.0253, 0.7301, 0.9043], ["B", 0.3076, 0.1184, 0.7971], ["O", 0.3446, 0.4645, 0.683], ["O", 0.7986, 0.6649, 0.9631], ["B", 0.7687, 0.0394, 0.6598], ["O", 0.9762, 0.4659, 0.9637], ["O", 0.669, 0.8957, 0.6428], ["B", 0.6129, 0.6582, 0.7129], ["Y", 0.6769, 0.2787, 0.7676], ["O", 0.3409, 0.1799, 0.9621], ["O", 0.1469, 0.3334, 0.7786], ["O", 0.271, 0.9701, 0.8814], ["O", 0.1597, 0.8397, 0.9621], ["O", 0.5179, 0.1024, 0.9066], ["O", 0.9367, 0.953, 0.8263], ["B", 0.4824, 0.4201, 0.742], ["O", 0.5419, 0.6319, 0.8443], ["O", 0.3646, 0.6938, 0.9645], ["O", 0.6327, 0.8335, 0.9645], ["O", 0.9197, 0.8175, 0.7126], ["Y", 0.942, 0.8645, 0.9257], ["O", 0.6966, 0.6318, 0.6931], ["B", 0.2557, 0.0831, 0.8907], ["O", 0.8555, 0.9295, 0.7744], ["Y", 0.3167, 0.3184, 0.9306], ["Y", 0.767, 0.996, 0.7349], ["O", 0.6491, 0.15, 0.8175], ["O", 0.6937, 0.3443, 0.6399], ["O", 0.4032, 0.9076, 0.7122], ["B", 0.5136, 0.3781, 0.8078], ["O", 0.9183, 0.286, 0.8597], ["O", 0.3549, 0.1597, 0.6393], ["O", 0.1978, 0.651, 0.905], ["B", 0.858, 0.9569, 0.8035], ["O", 0.6735, 0.3462, 0.9652], ["Y", 0.3157, 0.8977, 0.927], ["O", 0.4474, 0.2298, 0.8003], ["O", 0.6145, 0.7887, 0.7111], ["O", 0.0822, 0.8014, 0.7822], ["O", 0.5314, 0.522, 0.9623], ["O", 0.397, 0.0948, 0.6854], ["O", 0.2047, 0.1396, 0.7839], ["O", 0.6001, 0.2689, 0.8666], ["O", 0.9828, 0.9959, 0.9635], ["O", 0.1456, 0.8143, 0.6419], ["B", 0.6864, 0.3427, 0.9357], ["O", 0.1809, 0.3439, 0.9626], ["B", 0.0556, 0.744, 0.666], ["Y", 0.4828, 0.0291, 0.855], ["O", 0.4654, 0.0084, 0.6418], ["B", 0.0633, 0.6377, 0.8955], ["B", 0.0025, 0.3991, 0.8769], ["O", 0.6759, 0.6656, 0.9203], ["B", 0.6647, 0.6165, 0.9477], ["O", 0.3489, 0.6773, 0.6407], ["B", 0.1411, 0.6356, 0.7103], ["B", 0.3249, 0.7126, 0.8262], ["B", 0.8223, 0.38, 0.6543], ["B", 0.6888, 0.0667, 0.801], ["O", 0.3899, 0.7877, 0.8502], ["O", 0.8697, 0.0223, 0.6777], ["O", 0.6812, 0.0663, 0.6811], ["B", 0.2344, 0.4676, 0.6983], ["O", 0.249, 0.6028, 0.6998], ["O", 0.8034, 0.3215, 0.9264], ["Y", 0.6881, 0.0518, 0.9225], ["O", 0.6475, 0.9854, 0.8734], ["O", 0.3378, 0.3383, 0.7502], ["O", 0.6592, 0.0505, 0.7721], ["Y", 0.7834, 0.3816, 0.8369], ["B", 0.884, 0.3346, 0.9523], ["B", 0.233, 0.2822, 0.7715], ["O", 0.1368, 0.0749, 0.9039], ["O", 0.521, 0.5592, 0.7326], ["B", 0.406, 0.0872, 0.6566], ["O", 0.2687, 0.0158, 0.7306], ["O", 0.2036, 0.3576, 0.6398], ["B", 0.8435, 0.7222, 0.6917], ["O", 0.6576, 0.4436, 0.8088], ["O", 0.38, 0.2223, 0.8913], ["O", 0.2913, 0.9873, 0.808], ["O", 0.9562, 0.4723, 0.6409], ["O", 0.5044, 0.0003, 0.9632], ["B", 0.5296, 0.2392, 0.8945], ["Y", 0.466, 0.8133, 0.6796], ["B", 0.2278, 0.5364, 0.9027], ["O", 0.3351, 0.5955, 0.8152], ["O", 0.8169, 0.3329, 0.682], ["O", 0.1214, 0.1512, 0.6846], ["B", 0.0059, 0.0614, 0.6679]]}, "structure_after_r2scan": {"lattice_angstrom": [[9.228, 5.328, 0.0], [-9.228, 5.328, 0.0], [0.0, 0.0, 45.288]], "sites_fractional": [["Si", 0.995, 0.4935, 0.6063], ["Si", 0.1609, 0.8243, 0.6074], ["Si", 0.0036, 0.0039, 0.6057], ["Si", 0.1737, 0.3371, 0.6048], ["Si", 0.3361, 0.6668, 0.6066], ["Si", 0.3354, 0.1626, 0.6047], ["Si", 0.4933, 0.4942, 0.6046], ["Si", 0.6671, 0.8451, 0.6075], ["Si", 0.4921, 0.9987, 0.6058], ["Si", 0.6676, 0.3321, 0.605], ["Si", 0.8318, 0.6669, 0.5996], ["Si", 0.8345, 0.1626, 0.6046], ["C", 0.1633, 0.6611, 0.593], ["C", 0.3253, 0.9924, 0.5911], ["C", 0.1699, 0.1677, 0.5915], ["C", 0.3346, 0.5022, 0.5898], ["C", 0.4998, 0.8363, 0.5919], ["C", 0.5018, 0.3321, 0.5912], ["C", 0.6638, 0.6691, 0.5945], ["C", 0.8355, 0.9983, 0.5909], ["C", 0.6651, 0.1643, 0.5919], ["C", 0.8326, 0.5005, 0.5909], ["C", 0.9997, 0.8335, 0.5923], ["C", 0.0012, 0.3318, 0.592], ["Si", 0.1664, 0.6654, 0.5505], ["Si", 0.3315, 0.9976, 0.5497], ["Si", 0.1673, 0.1671, 0.5498], ["Si", 0.333, 0.5003, 0.5493], ["Si", 0.5001, 0.8345, 0.5502], ["Si", 0.4999, 0.3324, 0.5496], ["Si", 0.6657, 0.6675, 0.5497], ["Si", 0.8334, 0.9997, 0.5496], ["Si", 0.6655, 0.1653, 0.5499], ["Si", 0.8335, 0.5, 0.5489], ["Si", 0.0007, 0.8338, 0.5494], ["Si", 0.001, 0.3334, 0.5499], ["C", 0.1667, 0.5, 0.5357], ["C", 0.3333, 0.8333, 0.5357], ["C", 0.1667, 1.0, 0.5357], ["C", 0.3333, 0.3333, 0.5357], ["C", 0.5, 0.6667, 0.5357], ["C", 0.5, 0.1667, 0.5357], ["C", 0.6667, 0.5, 0.5357], ["C", 0.8333, 0.8333, 0.5357], ["C", 0.6667, 1.0, 0.5357], ["C", 0.8333, 0.3333, 0.5357], ["C", 0.0, 0.6667, 0.5357], ["C", 0.0, 0.1667, 0.5357], ["Si", 0.1667, 0.5, 0.4939], ["Si", 0.3333, 0.8333, 0.4939], ["Si", 0.1667, 1.0, 0.4939], ["Si", 0.3333, 0.3333, 0.4939], ["Si", 0.5, 0.6667, 0.4939], ["Si", 0.5, 0.1667, 0.4939], ["Si", 0.6667, 0.5, 0.4939], ["Si", 0.8333, 0.8333, 0.4939], ["Si", 0.6667, 1.0, 0.4939], ["Si", 0.8333, 0.3333, 0.4939], ["Si", 0.0, 0.6667, 0.4939], ["Si", 0.0, 0.1667, 0.4939], ["C", 0.1667, 0.6667, 0.48], ["C", 0.3333, 0.0, 0.48], ["C", 0.1667, 0.1667, 0.48], ["C", 0.3333, 0.5, 0.48], ["C", 0.5, 0.8333, 0.48], ["C", 0.5, 0.3333, 0.48], ["C", 0.6667, 0.6667, 0.48], ["C", 0.8333, 0.0, 0.48], ["C", 0.6667, 0.1667, 0.48], ["C", 0.8333, 0.5, 0.48], ["C", 0.0, 0.8333, 0.48], ["C", 0.0, 0.3333, 0.48], ["Si", 0.1667, 0.6667, 0.4383], ["Si", 0.3333, 0.0, 0.4383], ["Si", 0.1667, 0.1667, 0.4383], ["Si", 0.3333, 0.5, 0.4383], ["Si", 0.5, 0.8333, 0.4383], ["Si", 0.5, 0.3333, 0.4383], ["Si", 0.6667, 0.6667, 0.4383], ["Si", 0.8333, 0.0, 0.4383], ["Si", 0.6667, 0.1667, 0.4383], ["Si", 0.8333, 0.5, 0.4383], ["Si", 0.0, 0.8333, 0.4383], ["Si", 0.0, 0.3333, 0.4383], ["C", 1.0, 0.5, 0.4245], ["C", 0.1667, 0.8333, 0.4245], ["C", 0.0, 0.0, 0.4245], ["C", 0.1667, 0.3333, 0.4245], ["C", 0.3333, 0.6667, 0.4245], ["C", 0.3333, 0.1667, 0.4245], ["C", 0.5, 0.5, 0.4245], ["C", 0.6667, 0.8333, 0.4245], ["C", 0.5, 1.0, 0.4245], ["C", 0.6667, 0.3333, 0.4245], ["C", 0.8333, 0.6667, 0.4245], ["C", 0.8333, 0.1667, 0.4245], ["Si", 1.0, 0.5, 0.3827], ["Si", 0.1667, 0.8333, 0.3827], ["Si", 0.0, 0.0, 0.3827], ["Si", 0.1667, 0.3333, 0.3827], ["Si", 0.3333, 0.6667, 0.3827], ["Si", 0.3333, 0.1667, 0.3827], ["Si", 0.5, 0.5, 0.3827], ["Si", 0.6667, 0.8333, 0.3827], ["Si", 0.5, 1.0, 0.3827], ["Si", 0.6667, 0.3333, 0.3827], ["Si", 0.8333, 0.6667, 0.3827], ["Si", 0.8333, 0.1667, 0.3827], ["C", 0.1667, 0.6667, 0.3688], ["C", 0.3333, 0.0, 0.3688], ["C", 0.1667, 0.1667, 0.3688], ["C", 0.3333, 0.5, 0.3688], ["C", 0.5, 0.8333, 0.3688], ["C", 0.5, 0.3333, 0.3688], ["C", 0.6667, 0.6667, 0.3688], ["C", 0.8333, 0.0, 0.3688], ["C", 0.6667, 0.1667, 0.3688], ["C", 0.8333, 0.5, 0.3688], ["C", 0.0, 0.8333, 0.3688], ["C", 0.0, 0.3333, 0.3688], ["H", 0.1667, 0.6667, 0.3452], ["H", 0.3333, 0.0, 0.3452], ["H", 0.1667, 0.1667, 0.3452], ["H", 0.3333, 0.5, 0.3452], ["H", 0.5, 0.8333, 0.3452], ["H", 0.5, 0.3333, 0.3452], ["H", 0.6667, 0.6667, 0.3452], ["H", 0.8333, 0.0, 0.3452], ["H", 0.6667, 0.1667, 0.3452], ["H", 0.8333, 0.5, 0.3452], ["H", 0.0, 0.8333, 0.3452], ["H", 0.0, 0.3333, 0.3452], ["Si", 0.9984, 0.4952, 0.0001], ["Si", 0.1652, 0.8353, 0.9978], ["Si", 0.9989, 0.9994, 0.9979], ["Si", 0.1725, 0.3336, 0.9976], ["Si", 0.3372, 0.6693, 0.001], ["Si", 0.3324, 0.1661, 0.9981], ["Si", 0.5051, 0.5028, 0.0008], ["Si", 0.6614, 0.8343, 0.0016], ["Si", 0.4993, 0.0007, 0.9991], ["Si", 0.6655, 0.3344, 0.0015], ["Si", 0.8303, 0.6677, 0.0009], ["Si", 0.8366, 0.1701, 0.0011], ["C", 0.1657, 0.6656, 0.0118], ["C", 0.3327, 0.0001, 0.0129], ["C", 0.1658, 0.1655, 0.0129], ["C", 0.3367, 0.5015, 0.0132], ["C", 0.4987, 0.8358, 0.0154], ["C", 0.4995, 0.334, 0.0139], ["C", 0.6667, 0.6697, 0.0148], ["C", 0.8318, 0.0007, 0.0129], ["C", 0.6675, 0.1679, 0.0136], ["C", 0.8341, 0.5017, 0.0137], ["C", 0.9988, 0.8327, 0.0131], ["C", 0.0045, 0.3337, 0.0139], ["Si", 0.1663, 0.6665, 0.0548], ["Si", 0.3328, 0.9999, 0.0547], ["Si", 0.1663, 0.1661, 0.0546], ["Si", 0.3339, 0.4998, 0.0552], ["Si", 0.4996, 0.834, 0.0561], ["Si", 0.4991, 0.333, 0.0555], ["Si", 0.6664, 0.6672, 0.0561], ["Si", 0.8333, 0.0003, 0.0552], ["Si", 0.6662, 0.1663, 0.0555], ["Si", 0.8338, 0.5006, 0.0556], ["Si", 0.0003, 0.8336, 0.055], ["Si", 0.0014, 0.3332, 0.0554], ["C", 0.1667, 0.5, 0.0694], ["C", 0.3333, 0.8333, 0.0694], ["C", 0.1667, 1.0, 0.0694], ["C", 0.3333, 0.3333, 0.0694], ["C", 0.5, 0.6667, 0.0694], ["C", 0.5, 0.1667, 0.0694], ["C", 0.6667, 0.5, 0.0694], ["C", 0.8333, 0.8333, 0.0694], ["C", 0.6667, 1.0, 0.0694], ["C", 0.8333, 0.3333, 0.0694], ["C", 0.0, 0.6667, 0.0694], ["C", 0.0, 0.1667, 0.0694], ["Si", 0.1667, 0.5, 0.1112], ["Si", 0.3333, 0.8333, 0.1112], ["Si", 0.1667, 1.0, 0.1112], ["Si", 0.3333, 0.3333, 0.1112], ["Si", 0.5, 0.6667, 0.1112], ["Si", 0.5, 0.1667, 0.1112], ["Si", 0.6667, 0.5, 0.1112], ["Si", 0.8333, 0.8333, 0.1112], ["Si", 0.6667, 1.0, 0.1112], ["Si", 0.8333, 0.3333, 0.1112], ["Si", 0.0, 0.6667, 0.1112], ["Si", 0.0, 0.1667, 0.1112], ["C", 0.1667, 0.6667, 0.1251], ["C", 0.3333, 0.0, 0.1251], ["C", 0.1667, 0.1667, 0.1251], ["C", 0.3333, 0.5, 0.1251], ["C", 0.5, 0.8333, 0.1251], ["C", 0.5, 0.3333, 0.1251], ["C", 0.6667, 0.6667, 0.1251], ["C", 0.8333, 0.0, 0.1251], ["C", 0.6667, 0.1667, 0.1251], ["C", 0.8333, 0.5, 0.1251], ["C", 0.0, 0.8333, 0.1251], ["C", 0.0, 0.3333, 0.1251], ["Si", 0.1667, 0.6667, 0.1668], ["Si", 0.3333, 0.0, 0.1668], ["Si", 0.1667, 0.1667, 0.1668], ["Si", 0.3333, 0.5, 0.1668], ["Si", 0.5, 0.8333, 0.1668], ["Si", 0.5, 0.3333, 0.1668], ["Si", 0.6667, 0.6667, 0.1668], ["Si", 0.8333, 0.0, 0.1668], ["Si", 0.6667, 0.1667, 0.1668], ["Si", 0.8333, 0.5, 0.1668], ["Si", 0.0, 0.8333, 0.1668], ["Si", 0.0, 0.3333, 0.1668], ["C", 1.0, 0.5, 0.1806], ["C", 0.1667, 0.8333, 0.1806], ["C", 0.0, 0.0, 0.1806], ["C", 0.1667, 0.3333, 0.1806], ["C", 0.3333, 0.6667, 0.1806], ["C", 0.3333, 0.1667, 0.1806], ["C", 0.5, 0.5, 0.1806], ["C", 0.6667, 0.8333, 0.1806], ["C", 0.5, 1.0, 0.1806], ["C", 0.6667, 0.3333, 0.1806], ["C", 0.8333, 0.6667, 0.1806], ["C", 0.8333, 0.1667, 0.1806], ["Si", 1.0, 0.5, 0.2224], ["Si", 0.1667, 0.8333, 0.2224], ["Si", 0.0, 0.0, 0.2224], ["Si", 0.1667, 0.3333, 0.2224], ["Si", 0.3333, 0.6667, 0.2224], ["Si", 0.3333, 0.1667, 0.2224], ["Si", 0.5, 0.5, 0.2224], ["Si", 0.6667, 0.8333, 0.2224], ["Si", 0.5, 1.0, 0.2224], ["Si", 0.6667, 0.3333, 0.2224], ["Si", 0.8333, 0.6667, 0.2224], ["Si", 0.8333, 0.1667, 0.2224], ["C", 0.1667, 0.6667, 0.2363], ["C", 0.3333, 0.0, 0.2363], ["C", 0.1667, 0.1667, 0.2363], ["C", 0.3333, 0.5, 0.2363], ["C", 0.5, 0.8333, 0.2363], ["C", 0.5, 0.3333, 0.2363], ["C", 0.6667, 0.6667, 0.2363], ["C", 0.8333, 0.0, 0.2363], ["C", 0.6667, 0.1667, 0.2363], ["C", 0.8333, 0.5, 0.2363], ["C", 0.0, 0.8333, 0.2363], ["C", 0.0, 0.3333, 0.2363], ["H", 0.1667, 0.6667, 0.2599], ["H", 0.3333, 0.0, 0.2599], ["H", 0.1667, 0.1667, 0.2599], ["H", 0.3333, 0.5, 0.2599], ["H", 0.5, 0.8333, 0.2599], ["H", 0.5, 0.3333, 0.2599], ["H", 0.6667, 0.6667, 0.2599], ["H", 0.8333, 0.0, 0.2599], ["H", 0.6667, 0.1667, 0.2599], ["H", 0.8333, 0.5, 0.2599], ["H", 0.0, 0.8333, 0.2599], ["H", 0.0, 0.3333, 0.2599], ["O", 0.9186, 0.7067, 0.6693], ["O", 0.8448, 0.1945, 0.9637], ["O", 0.4696, 0.4754, 0.64], ["O", 0.1461, 0.3366, 0.7167], ["Y", 0.5757, 0.7355, 0.8848], ["O", 0.1189, 0.3884, 0.8959], ["B", 0.3395, 0.4253, 0.6543], ["B", 0.7516, 0.1853, 0.6966], ["O", 0.3659, 0.5378, 0.9057], ["O", 0.4977, 0.8199, 0.9232], ["O", 0.1174, 0.6977, 0.6911], ["O", 0.8417, 0.15, 0.6399], ["O", 0.5796, 0.3336, 0.9179], ["O", 0.7915, 0.0024, 0.817], ["B", 0.4536, 0.5317, 0.8284], ["O", 0.8118, 0.9255, 0.9042], ["B", 0.0998, 0.1889, 0.713], ["Y", 0.1135, 0.4717, 0.7785], ["O", 0.0251, 0.0962, 0.7346], ["O", 0.0217, 0.0089, 0.6412], ["O", 0.2255, 0.6863, 0.8094], ["O", 0.5867, 0.3416, 0.7445], ["O", 0.4263, 0.3969, 0.8194], ["B", 0.1872, 0.7933, 0.8018], ["Y", 0.9116, 0.0398, 0.8632], ["O", 0.0878, 0.5693, 0.7377], ["O", 0.9869, 0.4991, 0.8766], ["B", 0.4978, 0.78, 0.952], ["B", 0.3486, 0.9777, 0.7113], ["Y", 0.0604, 0.9032, 0.7529], ["O", 0.8991, 0.3747, 0.7945], ["O", 0.7682, 0.1779, 0.7257], ["O", 0.0234, 0.7067, 0.906], ["B", 0.2963, 0.0688, 0.8058], ["O", 0.3487, 0.4474, 0.6837], ["O", 0.8001, 0.6609, 0.9642], ["B", 0.7698, 0.0283, 0.6598], ["O", 0.9716, 0.4603, 0.9636], ["O", 0.673, 0.8849, 0.6431], ["B", 0.6076, 0.626, 0.7152], ["Y", 0.7006, 0.2569, 0.7673], ["O", 0.3423, 0.1773, 0.9627], ["O", 0.1542, 0.2936, 0.7845], ["O", 0.2659, 0.9468, 0.8811], ["O", 0.1603, 0.8371, 0.962], ["O", 0.5108, 0.0839, 0.9069], ["O", 0.9443, 0.919, 0.8283], ["B", 0.4925, 0.3889, 0.7456], ["O", 0.5622, 0.619, 0.8458], ["O", 0.3647, 0.691, 0.9646], ["O", 0.6326, 0.8239, 0.9649], ["O", 0.9045, 0.8047, 0.7167], ["Y", 0.9402, 0.8455, 0.926], ["O", 0.6969, 0.6054, 0.6958], ["B", 0.2385, 0.0563, 0.8873], ["O", 0.8624, 0.9007, 0.7767], ["Y", 0.3476, 0.3328, 0.9318], ["Y", 0.783, 0.9655, 0.7359], ["O", 0.6555, 0.1236, 0.8175], ["O", 0.6929, 0.3389, 0.6408], ["O", 0.4116, 0.8948, 0.7123], ["B", 0.5017, 0.3256, 0.8163], ["O", 0.9219, 0.261, 0.863], ["O", 0.3565, 0.1545, 0.6401], ["O", 0.2019, 0.6365, 0.9054], ["B", 0.8699, 0.9331, 0.8058], ["O", 0.6717, 0.3444, 0.9656], ["Y", 0.3152, 0.8808, 0.9272], ["O", 0.4164, 0.1731, 0.8198], ["O", 0.6062, 0.7554, 0.7136], ["O", 0.0754, 0.757, 0.7849], ["O", 0.5335, 0.5175, 0.9633], ["O", 0.3731, 0.0645, 0.6854], ["O", 0.2107, 0.0983, 0.788], ["O", 0.5973, 0.2526, 0.8681], ["O", 0.9834, 0.9872, 0.9628], ["O", 0.1427, 0.8046, 0.6433], ["B", 0.6776, 0.3311, 0.9362], ["O", 0.1938, 0.3443, 0.9623], ["B", 0.0592, 0.734, 0.6684], ["Y", 0.4808, 0.0096, 0.8544], ["O", 0.4637, 0.0003, 0.6421], ["B", 0.0649, 0.6182, 0.8963], ["B", 0.0089, 0.3795, 0.8787], ["O", 0.6777, 0.6484, 0.9207], ["B", 0.6676, 0.6093, 0.9486], ["O", 0.3519, 0.6707, 0.6414], ["B", 0.1439, 0.6152, 0.7114], ["B", 0.3307, 0.6797, 0.8277], ["B", 0.8205, 0.3709, 0.6552], ["B", 0.7082, 0.047, 0.8022], ["O", 0.3962, 0.765, 0.8506], ["O", 0.8713, 0.0134, 0.6789], ["O", 0.6797, 0.0525, 0.6806], ["B", 0.2444, 0.4515, 0.7007], ["O", 0.2515, 0.5836, 0.7005], ["O", 0.7951, 0.3132, 0.9267], ["Y", 0.6904, 0.0431, 0.9207], ["O", 0.654, 0.977, 0.8735], ["O", 0.3577, 0.3082, 0.7588], ["O", 0.6826, 0.0295, 0.773], ["Y", 0.7864, 0.3493, 0.8383], ["B", 0.8788, 0.3288, 0.9523], ["B", 0.2424, 0.2447, 0.7774], ["O", 0.1031, 0.0381, 0.8921], ["O", 0.5185, 0.5235, 0.735], ["B", 0.3984, 0.0723, 0.6568], ["O", 0.2625, 0.9826, 0.732], ["O", 0.2056, 0.3532, 0.6404], ["B", 0.8415, 0.7072, 0.695], ["O", 0.6405, 0.3786, 0.8085], ["O", 0.362, 0.1946, 0.8929], ["O", 0.2831, 0.9339, 0.812], ["O", 0.9543, 0.4648, 0.6418], ["O", 0.5041, 0.9924, 0.9633], ["B", 0.5176, 0.2159, 0.895], ["Y", 0.4728, 0.7978, 0.6804], ["B", 0.2359, 0.525, 0.903], ["O", 0.3462, 0.5643, 0.8182], ["O", 0.8157, 0.318, 0.6825], ["O", 0.1232, 0.1425, 0.6858], ["B", 0.0079, 0.0548, 0.6688]]}, "definitions": "The barrier for holes is the channel's valence edge less the insulator's, and that for electrons is the insulator's conduction edge less the channel's. By our own rule, the glass's valence edge passes over one filled level for every 20 anions, which in oxides usually puts it 0.2 to 0.7 eV under the highest, and with nitrogen can put it further. Its conduction edge passes over up to as many empty levels that are spread over fewer than ten atoms.", "run_times": ["r²SCAN and HSE06 on the channel's crystal (8 atoms): 8 s on 16 vCPUs (Intel Xeon).", "melt, quench and vibrations of the glass with PET-MAD, 6 runs (125 atoms): 1,434 to 1,742 s each on 4 vCPUs (Intel Xeon).", "r²SCAN relaxation of the glass in the DFT code, 6 runs (125 atoms): 213 to 490 s each on 16 vCPUs (AMD EPYC, Intel Xeon).", "levels of the glass in the DFT code, once with HSE06 and twice with dielectric-dependent PBE0, 6 runs (125 atoms): 249 to 910 s each on 16 vCPUs (AMD EPYC, Intel Xeon).", "melt and quench of the insulator on the channel with PET-MAD, 10 runs (290 atoms): 879 to 3,133 s each on 16 vCPUs (AMD EPYC, Intel Xeon).", "r²SCAN relaxation of the stack in the DFT code, 10 runs (386 atoms): 173 to 389 s each on 16 vCPUs (AMD EPYC, Intel Xeon)."]}